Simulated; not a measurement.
{"material": "amorphous SiO₂/largely crystalline HfO₂ with an oxide layer of 75% Nd and 25% Sr", "family": "dipole layers between amorphous silica and largely crystalline hafnia", "design": {"dopant": "Nd", "codopant": "Sr", "share": 25}, "added_cations_1e14_per_cm2": {"Nd": 5.44, "Sr": 1.81}, "method": "Learned potentials made this structure. NEP89 quenched the two films, and PET-MAD relaxed them, and then, with every mass set to 25 u, melted the middle of the stack at 5000 K, held it at 3200 K for 4.5 ps, cooled it to 1400 K in 9 ps and then to 100 K, and relaxed it. r²SCAN in our DFT code at 500 eV (PAW, Γ point, dipole correction) then relaxed it for up to 12 steps, towards 0.12 eV/Å. Atoms tagged 0 stayed where the potentials put them, and those tagged 2 moved as one body. The undoped stacks' and crystalline oxides' values were calculated beforehand in our DFT code, with the same PAW files. A threshold shift is the vacuum step of a blank, which is the same stack with a layer of HfO₂, less this stack's. The learned potential is poor for open 4f shells, so it melted La in place of Nd, and only the DFT relaxation tells the two apart. There Nd is trivalent, with its 4f electrons held in the core, so their levels are left out of the gap.", "check_against_measurements": "This method missed its check: for six elements, differences between mean shifts were 0.32 V off, where 0.25 was allowed and predicting no change gives 0.44. That supports a large change's direction, and not its size. The other quantities are unchecked. No measured shift was compared for Nd. Measured with Sr alone, in other stacks: the most negative of five caps of unknown dose (Kirsch et al., Applied Physics Letters, 2008), whose shifts were 0.25 to 0.6 V in size (Sivasubramani et al., VLSI Symposium 2007).", "limits": "There is no silicon channel, gate metal or fixed charge, and the layer was put at the interface by hand. The potentials have no explicit long-range electrostatics. PET-MAD's energies favour large dipoles more than r²SCAN's do, so it probably exaggerates differences between layers. The slab's free faces can set its gap. The melt's height is fixed by an assumed volume for each oxide, which the added thickness mostly repeats.", "note": "This is one small glass. Its step scatters from glass to glass by 0.6 to 1.2 V, depending on the layer, so only the mean of many is a prediction. A state's shares are as our DFT code divides it among the atoms, and another division would give other shares.", "caution": "Some of these results are doubtful; see the notes after them.", "zero_of_the_shifts": "The blank only adds HfO₂ to HfO₂, which should shift nothing, yet its vacuum step lies 0.26 ± 0.05 V from that of the stack with no layer, for an unknown cause. So the zero of these shifts is unsure by about that much, and those from the blank were mostly more negative than the measured ones.", "threshold_shift_of_all_cells_V": {"mean": -0.916, "standard_error": 0.079, "cells": 127, "mean_from_the_stack_with_no_layer": -0.652}, "r2SCAN": {"vacuum_step_hafnia_less_silica_eV": -0.079, "slab_gap_eV": 3.812, "highest_filled_state_shares": {"O": 0.95, "Si": 0.0, "Hf": 0.05, "Nd": 0.0, "Sr": 0.0}, "lowest_empty_state_shares": {"O": 0.54, "Si": 0.09, "Hf": 0.02, "Nd": 0.34, "Sr": 0.01}, "threshold_shift_V": -1.349, "largest_force_left_eV_per_angstrom": 0.095, "dopants": {"Nd": {"effective_coordination_number": 5.13, "oxygen_bond_angstrom": 2.363, "share_of_its_oxygens_on_Si": 0.71, "share_of_its_oxygens_on_Hf": 0.43}, "Sr": {"effective_coordination_number": 5.52, "oxygen_bond_angstrom": 2.489, "share_of_its_oxygens_on_Si": 0.36, "share_of_its_oxygens_on_Hf": 0.82}}, "Si_O_Si_bridges": 39, "oxygens_on_one_Si": 18, "O_O_bonds": 0}, "structure_from_the_learned_potentials": {"cell_angstrom": [10.5, 10.5, 29.0], "elements": "O Si Si Si O O O Si O O O Si Si O Si O Si Si Si O Si O O Si O O O Si Si O O O O O Si O O Si O O Si O O O O Si O O Si O O O O Si O Si O O O Si Si O O Si O O O O O O O O O O O O O O O Hf O O O Hf O O O Hf O O Hf O Hf O O O O Hf O O O Hf O O Hf O O Hf Hf Hf O O O Hf O Hf O O O O O Hf Hf Hf Hf O O O Hf Hf O O Hf O O O Hf Hf Hf O Hf O O O Nd Sr Nd O Nd O O O Sr O O Nd Nd O O O Nd O O", "tags": "0011110000011011100100011010011000111010011111001101010011111000110111101221211111121212122121112112222112212112212122121212211112221222112122211111111111111111111", "positions_angstrom": [[3.377, 3.662, 5.727], [4.443, 4.417, 6.711], [7.149, 6.517, 8.944], [4.763, 7.75, 14.459], [7.19, 4.294, 14.94], [0.912, 4.154, 13.119], [4.053, 10.207, 8.176], [3.452, 9.07, 7.173], [10.32, 10.194, 5.541], [0.429, 7.787, 6.824], [9.6, 4.135, 7.039], [2.371, 8.016, 12.65], [4.086, 0.285, 9.714], [0.727, 4.237, 5.084], [4.946, 3.196, 12.49], [3.845, 7.367, 13.17], [0.349, 7.238, 14.952], [1.226, 7.245, 8.173], [0.24, 4.218, 8.157], [1.422, 7.359, 16.209], [5.361, 7.169, 6.656], [0.87, 9.965, 7.996], [9.397, 2.346, 5.05], [9.39, 8.686, 9.679], [0.084, 1.062, 10.182], [4.699, 8.564, 6.269], [6.624, 3.435, 9.723], [9.644, 3.925, 5.452], [10.428, 0.563, 8.671], [1.167, 7.358, 13.528], [9.121, 10.0, 8.774], [4.219, 6.012, 6.588], [7.773, 5.666, 7.683], [6.551, 6.678, 5.664], [9.426, 0.563, 11.32], [4.313, 3.734, 11.012], [10.497, 3.861, 9.689], [0.819, 9.331, 6.496], [8.186, 1.54, 10.985], [2.749, 7.837, 8.011], [1.814, 3.294, 5.93], [8.306, 7.514, 9.507], [10.184, 0.857, 12.7], [2.378, 9.729, 15.529], [6.499, 2.913, 12.305], [2.647, 8.414, 16.445], [6.019, 4.172, 6.319], [0.948, 5.666, 8.269], [7.541, 3.072, 11.064], [4.814, 9.6, 10.552], [9.992, 1.498, 7.418], [9.287, 9.411, 11.167], [1.41, 1.772, 5.52], [4.995, 3.25, 9.536], [2.364, 9.515, 6.045], [7.235, 5.285, 6.174], [2.289, 7.303, 11.205], [4.924, 1.656, 9.45], [0.313, 7.863, 9.45], [0.439, 4.271, 14.718], [5.787, 5.002, 14.888], [4.112, 3.984, 8.236], [5.928, 7.349, 8.183], [10.37, 1.303, 5.836], [6.349, 6.033, 10.229], [10.061, 2.954, 15.093], [1.483, 3.366, 7.528], [8.583, 4.222, 11.457], [2.68, 0.744, 10.312], [4.985, 4.895, 16.301], [1.595, 4.469, 15.837], [8.346, 4.826, 5.057], [10.117, 4.158, 18.164], [3.337, 5.303, 22.132], [10.336, 0.052, 22.129], [7.011, 4.159, 18.149], [6.835, 7.83, 21.942], [7.126, 1.566, 18.2], [2.127, 1.543, 14.384], [3.359, 7.962, 19.811], [5.086, 6.617, 20.224], [1.572, 1.436, 20.317], [1.632, 9.193, 20.142], [10.337, 3.829, 23.518], [2.539, 9.608, 12.824], [8.585, 2.535, 23.89], [3.27, 4.11, 18.18], [1.586, 1.165, 22.412], [2.993, 1.485, 18.163], [5.085, 7.787, 23.898], [3.337, 3.827, 23.515], [8.625, 1.401, 20.243], [5.088, 1.164, 22.412], [8.693, 0.412, 16.283], [1.548, 6.62, 20.214], [7.117, 9.311, 18.019], [3.335, 2.576, 21.929], [3.76, 0.285, 14.23], [5.103, 3.966, 19.855], [1.59, 4.975, 23.949], [3.336, 0.049, 22.126], [8.586, 6.421, 22.429], [1.585, 2.535, 23.883], [5.06, 1.512, 20.206], [1.497, 5.38, 18.521], [8.586, 10.232, 23.946], [10.337, 5.305, 22.137], [6.794, 8.114, 19.735], [10.335, 9.084, 23.525], [1.504, 0.152, 18.744], [4.004, 7.693, 15.896], [5.086, 2.534, 23.884], [10.329, 2.58, 21.931], [8.563, 5.415, 18.787], [5.087, 4.974, 23.948], [10.334, 8.071, 19.819], [10.327, 7.831, 21.943], [8.584, 7.788, 23.904], [9.814, 8.456, 15.027], [6.835, 2.578, 21.93], [6.85, 6.662, 18.255], [8.586, 1.168, 22.415], [6.821, 2.761, 19.807], [5.088, 6.416, 22.426], [6.838, 3.827, 23.517], [8.597, 9.19, 20.027], [5.008, 9.092, 19.75], [10.251, 6.638, 18.363], [8.648, 0.118, 18.497], [3.336, 9.083, 23.521], [6.838, 5.303, 22.134], [1.587, 10.23, 23.943], [10.278, 2.817, 19.808], [5.085, 10.23, 23.944], [1.584, 7.788, 23.896], [8.588, 4.976, 23.95], [5.086, 5.39, 18.436], [3.349, 2.75, 19.786], [6.836, 9.082, 23.524], [10.41, 1.448, 18.286], [1.586, 6.417, 22.426], [6.837, 0.05, 22.129], [3.334, 7.828, 21.941], [8.555, 6.703, 20.322], [3.335, 3.051, 16.085], [5.089, 0.193, 17.954], [10.419, 5.391, 11.41], [4.158, 1.818, 12.812], [0.13, 0.345, 14.996], [5.953, 6.632, 14.534], [5.334, 9.245, 14.32], [2.857, 9.09, 17.922], [7.576, 8.615, 15.804], [10.41, 9.439, 18.215], [3.304, 6.557, 18.317], [4.525, 7.426, 10.492], [1.79, 1.918, 11.969], [10.137, 5.763, 14.828], [4.772, 4.262, 13.747], [1.519, 3.951, 19.939], [8.118, 2.795, 16.337], [8.556, 3.96, 20.191], [4.721, 1.187, 15.664]]}, "structure_after_r2SCAN": {"cell_angstrom": [10.5, 10.5, 29.0], "elements": "O Si Si Si O O O Si O O O Si Si O Si O Si Si Si O Si O O Si O O O Si Si O O O O O Si O O Si O O Si O O O O Si O O Si O O O O Si O Si O O O Si Si O O Si O O O O O O O O O O O O O O O Hf O O O Hf O O O Hf O O Hf O Hf O O O O Hf O O O Hf O O Hf O O Hf Hf Hf O O O Hf O Hf O O O O O Hf Hf Hf Hf O O O Hf Hf O O Hf O O O Hf Hf Hf O Hf O O O Nd Sr Nd O Nd O O O Sr O O Nd Nd O O O Nd O O", "tags": "0011110000011011100100011010011000111010011111001101010011111000110111101221211111121212122121112112222112212112212122121212211112221222112122211111111111111111111", "positions_angstrom": [[3.377, 3.662, 5.727], [4.443, 4.417, 6.711], [7.107, 6.471, 8.954], [4.405, 7.559, 14.138], [6.842, 4.174, 14.76], [0.766, 3.989, 12.961], [4.053, 10.207, 8.176], [3.452, 9.07, 7.173], [10.32, 10.194, 5.541], [0.429, 7.787, 6.824], [9.6, 4.135, 7.039], [2.094, 7.844, 12.21], [3.894, 0.3, 9.704], [0.727, 4.237, 5.084], [4.669, 3.03, 12.3], [3.503, 7.171, 12.847], [-0.013, 7.103, 14.405], [1.226, 7.245, 8.173], [0.24, 4.218, 8.157], [1.038, 7.158, 15.658], [5.361, 7.169, 6.656], [0.87, 9.965, 7.996], [9.397, 2.346, 5.05], [9.324, 8.655, 9.608], [-0.124, 1.079, 10.177], [4.699, 8.564, 6.269], [6.521, 3.399, 9.666], [9.644, 3.925, 5.452], [10.428, 0.563, 8.671], [0.796, 7.135, 12.944], [9.105, 9.97, 8.7], [4.219, 6.012, 6.588], [7.773, 5.666, 7.683], [6.551, 6.678, 5.664], [9.198, 0.488, 11.237], [4.144, 3.726, 10.888], [10.476, 3.844, 9.682], [0.819, 9.331, 6.496], [7.916, 1.382, 10.88], [2.749, 7.837, 8.011], [1.814, 3.294, 5.93], [8.269, 7.448, 9.51], [9.933, 0.82, 12.609], [2.005, 9.555, 15.142], [6.229, 2.724, 12.201], [2.234, 8.205, 16.012], [6.019, 4.172, 6.319], [0.948, 5.666, 8.269], [7.341, 2.929, 11.026], [4.533, 9.609, 10.602], [9.992, 1.498, 7.418], [9.134, 9.35, 11.094], [1.41, 1.772, 5.52], [4.901, 3.21, 9.497], [2.364, 9.515, 6.045], [7.235, 5.285, 6.174], [2.217, 7.137, 10.768], [4.824, 1.619, 9.494], [0.242, 7.869, 9.39], [0.054, 4.099, 14.478], [5.43, 4.841, 14.644], [4.112, 3.984, 8.236], [5.928, 7.349, 8.183], [10.37, 1.303, 5.836], [6.265, 6.001, 10.21], [9.675, 2.776, 14.728], [1.483, 3.366, 7.528], [8.415, 4.009, 11.478], [2.432, 0.811, 10.069], [4.493, 4.733, 15.95], [1.065, 4.309, 15.752], [8.346, 4.826, 5.057], [9.275, 3.665, 17.541], [2.81, 4.977, 21.63], [9.809, -0.274, 21.627], [6.402, 3.823, 17.734], [6.309, 7.504, 21.44], [6.644, 1.244, 17.721], [1.803, 1.407, 14.098], [2.832, 7.646, 19.342], [4.544, 6.31, 19.757], [1.056, 1.141, 19.821], [1.101, 8.885, 19.682], [9.81, 3.503, 23.016], [2.188, 9.419, 12.461], [8.058, 2.209, 23.387], [2.877, 3.784, 17.748], [1.059, 0.84, 21.909], [2.469, 1.185, 17.634], [4.558, 7.462, 23.395], [2.81, 3.502, 23.012], [8.124, 1.071, 19.741], [4.561, 0.839, 21.91], [8.241, 0.178, 15.797], [1.04, 6.319, 19.705], [6.645, 8.986, 17.491], [2.808, 2.251, 21.426], [3.412, 0.106, 13.863], [4.584, 3.643, 19.509], [1.063, 4.65, 23.446], [2.809, -0.276, 21.624], [8.059, 6.095, 21.927], [1.059, 2.209, 23.38], [4.526, 1.169, 19.678], [1.052, 5.084, 17.894], [8.06, 9.906, 23.443], [9.81, 4.979, 21.634], [6.303, 7.81, 19.246], [9.808, 8.759, 23.022], [1.006, -0.164, 18.288], [3.622, 7.504, 15.547], [4.559, 2.208, 23.382], [9.802, 2.254, 21.428], [7.994, 5.079, 18.311], [4.56, 4.648, 23.445], [9.842, 7.703, 19.311], [9.8, 7.506, 21.441], [8.057, 7.463, 23.402], [9.508, 8.354, 14.445], [6.308, 2.252, 21.427], [6.334, 6.334, 17.821], [8.059, 0.842, 21.912], [6.281, 2.435, 19.334], [4.562, 6.091, 21.923], [6.311, 3.501, 23.015], [8.105, 8.873, 19.528], [4.514, 8.76, 19.25], [9.761, 6.212, 17.844], [8.152, -0.212, 18.017], [2.81, 8.758, 23.019], [6.311, 4.978, 21.632], [1.061, 9.904, 23.44], [9.712, 2.496, 19.284], [4.558, 9.904, 23.441], [1.057, 7.463, 23.394], [8.061, 4.65, 23.447], [4.596, 5.062, 18.071], [2.836, 2.416, 19.298], [6.31, 8.757, 23.021], [9.927, 1.096, 17.76], [1.06, 6.092, 21.924], [6.31, -0.276, 21.627], [2.807, 7.502, 21.438], [8.072, 6.399, 19.82], [2.973, 2.867, 15.676], [4.61, -0.126, 17.474], [10.169, 5.288, 11.401], [3.811, 1.673, 12.497], [-0.208, 0.214, 14.782], [5.6, 6.453, 14.214], [4.959, 9.059, 13.982], [2.37, 8.804, 17.507], [7.238, 8.492, 15.24], [9.928, 9.084, 17.704], [2.772, 6.25, 17.823], [4.434, 7.433, 10.319], [1.47, 1.912, 11.82], [9.794, 5.611, 14.304], [4.409, 4.046, 13.556], [0.922, 3.63, 19.26], [7.756, 2.544, 16.025], [8.02, 3.659, 19.749], [4.345, 1.048, 15.27]]}, "notes_on_the_results": {"known_limit": "Where our DFT code holds a lanthanide's 4f shell in the core, it uses pslibrary's PAW files with an added f projector. That projector was set by agreement with VASP, so a repeat in VASP isn't wholly independent. "}, "run_times": ["melt and quench of 2 cells with the learned potential PET-MAD, 64 runs (163 atoms): 2,033 to 6,012 s each on 4 vCPUs (AMD EPYC, Intel Xeon).", "r²SCAN relaxation in our DFT code, 127 runs (163 atoms): 137 to 803 s each on 16 vCPUs (AMD EPYC, Intel Xeon).", "HSE06 single point in our DFT code, 4 runs (163 atoms): 498 to 912 s each on 16 vCPUs (AMD EPYC, Intel Xeon)."]}